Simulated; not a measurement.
{"material": "amorphous Ga₁₃Se₈₇", "family": "selector and phase-change alloys", "design": {"base": "Se", "second": "Ga", "second_percent": 13, "third": null, "third_percent": 0, "fourth": null, "fourth_percent": 0}, "nominal_atomic_percent": {"Ga": 13.0, "Se": 87.0}, "method": "A learned potential (a NEP) made 4 melts of about 100 atoms at 1400 K. The DFT code then cooled them on r²SCAN+rVV10's own forces, from 1200 to 300 K at 14 K/ps under 0.3 GPa, at Γ, with large-core PAW datasets, a cutoff of 300 eV, a smearing of 0.15 eV, steps of 10 fs and a loose convergence of the electrons. It then relaxed the atoms and the volume at 0 K, with its usual datasets. The load was chosen to bring six trial glasses near their measured densities when a learned potential cooled them. So fast a quench leaves more disorder than a real glass has, and the composition may really crystallise or unmix. The DFT code calculated the cells in r²SCAN+rVV10 at Γ, without spin. A cell counts as relaxed if no force is over 0.15 eV/Å. A learned potential proposes how the ions follow a strain or a field, and directions in which it slides are pinned. That can leave one cell's modulus a fifth too high. The moduli are Voigt's averages, an upper bound. Neighbours are counted within 0.4 Å of the sum of their covalent radii but not across four-membered rings, and their means are over the atoms. The mean bond length averages each kind of bond's median. The formation energy is from the elements' crystals, in the same build and at the same cutoff but on their own k-meshes, with no correction. The electrons' responses are plain r²SCAN's. ε∞ and the Born charges are by perturbation theory, on a shifted 2×2×2 mesh. The spectrum is the DFT code's, of independent electrons on a 2×2×2 mesh, with the empty bands raised by HSE06's shift. Tauc's line is fitted where α is 100,000 to 400,000 per cm. The index is at 1550 nm, from that spectrum alone. The index leaves out the defects' absorption, below the Tauc gap or under 0.25 eV in r²SCAN. From that cut up to the foot of the range of Tauc's fit, or to 0.2 eV above the cut if that is higher, ε₂ is capped by a curve of Tauc's form, (1 − cut/E)², which is scaled to meet the spectrum there, so that ε₂ falls to zero with no step. That shape is a choice. The index's standard error holds the cut and the cap still. A nearly gapless cell's index can be a fifth from the others'. The gap between a cell's HSE06 levels is left out where its gap at Γ in r²SCAN+rVV10 is under 0.25 eV, as such a cell may have a lower state with spin. In plain r²SCAN the mean gap of the cells whose HSE06 gaps are given is 1.12 eV at Γ, but 1.04 eV on the spectrum's mesh, so a gap at Γ can overstate a cell's band gap.", "check_against_measurements": "None of these values has been checked against measurements.", "density_g_per_cm3": {"mean": 4.398, "standard_error": 0.074, "cells": 4}, "youngs_modulus_gpa": null, "refractive_index": {"mean": 2.706, "standard_error": 0.07, "cells": 4}, "static_dielectric_constant": {"mean": 11.309, "standard_error": 0.801, "cells": 3}, "tauc_gap_ev": {"mean": 1.435, "standard_error": 0.126, "cells": 4}, "mean_coordination": {"mean": 2.413, "standard_error": 0.019, "cells": 4}, "mean_bond_length_angstrom": {"mean": 2.394, "standard_error": 0.005, "cells": 4}, "formation_energy_ev_per_atom": {"mean": -0.117, "standard_error": 0.006, "cells": 4}, "reuss_lower_bound_on_youngs_modulus_gpa": null, "neighbours": {"Ga": {"Se": {"number": 4.0, "median_distance_angstrom": 2.428}}, "Se": {"Ga": {"number": 0.594, "median_distance_angstrom": 2.428}, "Se": {"number": 1.583, "median_distance_angstrom": 2.368}}}, "spectrum": {"note": "Near and below the gap it includes the defect states that so fast a quench leaves. There one cell's transition can dominate, and so coarse a mesh can exaggerate it.", "photon_energy_ev": [0.4, 0.9, 1.4, 1.9, 2.4, 2.9, 3.4, 3.9, 4.4], "epsilon_2": [0.0, 0.774, 0.178, 1.951, 4.042, 6.528, 7.805, 7.825, 7.428]}, "each_cells_hse06_gap_between_levels_at_gamma_ev": [null, 1.5, 1.499, 1.891], "hse06_shift_of_the_spectrum_ev": 0.539, "each_cells_refractive_index": [2.549, 2.73, 2.88, 2.654], "notes_on_the_results": {"why_null": "Values of youngs_modulus_gpa and reuss_lower_bound_on_youngs_modulus_gpa that aren't known to be sound are left out.", "remarks": ["Cell 1 gave no response to a field. Its gap in r²SCAN is under 0.25 eV, at Γ or on a 2×2×2 mesh, which is too narrow for a response to a field.", "HSE06's highest filled and lowest empty levels at Γ may be a defect's.", "HSE06's shift is how much further apart it puts the six levels on each side of the gap, on average, than r²SCAN does.", "Tauc's line is fitted to the cells' mean r²SCAN spectrum of independent electrons, raised by HSE06's shift, where α is 100,000 to 400,000 cm⁻¹.", "The cells that have a spectrum have a mean density of 4.398 g/cm³.", "The index depends on the place and the shape of its cut. With a linear ramp from 0.2 eV below the cut to 0.2 eV above it, in place of the cap, it would be 2.723."]}, "run_times": ["melt and quench on a learned NEP in LAMMPS, and an anneal on PET-MAD-S 1.6, of which only 4 hot melts are used here, 6 runs (97 to 104 atoms): 991 to 1,168 s each on 4 vCPUs (AMD EPYC).", "r²SCAN+rVV10 dynamics in the DFT code, for one of a quench's four stages, 16 runs (97 to 104 atoms): 162 to 287 s each on one H100.", "r²SCAN+rVV10 relaxation, 4 runs (97 to 104 atoms): 234 to 393 s each on 8 vCPUs (Intel Xeon).", "r²SCAN optical spectrum and HSE06 levels in the DFT code, 4 runs (97 to 104 atoms): 99 to 515 s each on 16 vCPUs (AMD EPYC, Intel Xeon).", "r²SCAN+rVV10 elastic constants in the DFT code, with the ions' moves proposed by the learned potential PET-MAD-S 1.6, 4 runs (97 to 104 atoms): 225 to 343 s each on 16 vCPUs (AMD EPYC).", "r²SCAN response to a field in the DFT code, 3 runs (97 to 104 atoms): 18 to 25 s each on one H100.", "r²SCAN+rVV10 force constants in the DFT code, along moves proposed by the learned potential PET-MAD-S 1.6, 3 runs (97 to 104 atoms): 123 to 187 s each on 16 vCPUs (AMD EPYC, Intel Xeon)."]}